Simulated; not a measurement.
{"material": "amorphous SiO₂/largely crystalline HfO₂ with an oxide layer of 50% Be and 50% Ge", "family": "dipole layers between amorphous silica and largely crystalline hafnia", "design": {"dopant": "Be", "codopant": "Ge", "share": 50}, "added_cations_1e14_per_cm2": {"Be": 3.63, "Ge": 3.63}, "method": "Learned potentials made this structure. NEP89 quenched the two films, and PET-MAD relaxed them, and then, with every mass set to 25 u, melted the middle of the stack at 5000 K, held it at 3200 K for 4.5 ps, cooled it to 1400 K in 9 ps and then to 100 K, and relaxed it. r²SCAN at 500 eV (PAW, Γ point, dipole correction) then relaxed it for up to 12 steps, towards 0.12 eV/Å. Atoms tagged 0 stayed where the potentials put them, and those tagged 2 moved as one body. The undoped stacks' and crystalline oxides' values were calculated beforehand in the DFT code, with the same PAW files. A threshold shift is the vacuum step of a blank, which is the same stack with a layer of HfO₂, less this stack's.", "check_against_measurements": "This method missed its check: for six elements, differences between mean shifts were 0.32 V off, where 0.25 was allowed and predicting no change gives 0.44. That supports a large change's direction, and not its size. The other quantities are unchecked. No measured shift was compared for Be. No measured shift was compared for Ge.", "limits": "There is no silicon channel, gate metal or fixed charge, and the layer was put at the interface by hand. The potentials have no explicit long-range electrostatics. PET-MAD's energies favour large dipoles more than r²SCAN's do, so it probably exaggerates differences between layers. The slab's free faces can set its gap. The melt's height is fixed by an assumed volume for each oxide, which the added thickness mostly repeats.", "note": "This is one small glass. Its step scatters from glass to glass by 0.6 to 1.2 V, depending on the layer, so only the mean of many is a prediction. A state's shares are as the DFT code divides it among the atoms, and another division would give other shares.", "zero_of_the_shifts": "The blank only adds HfO₂ to HfO₂, which should shift nothing, yet its vacuum step lies 0.26 ± 0.05 V from that of the stack with no layer, for an unknown cause. So the zero of these shifts is unsure by about that much, and those from the blank were mostly more negative than the measured ones.", "threshold_shift_of_all_cells_V": {"mean": 0.158, "standard_error": 0.072, "cells": 126, "mean_from_the_stack_with_no_layer": 0.423}, "r2SCAN": {"vacuum_step_hafnia_less_silica_eV": -0.502, "slab_gap_eV": 3.545, "highest_filled_state_shares": {"O": 0.95, "Si": 0.0, "Hf": 0.05, "Ge": 0.0, "Be": 0.0}, "lowest_empty_state_shares": {"O": 0.59, "Si": 0.38, "Hf": 0.01, "Ge": 0.01, "Be": 0.01}, "threshold_shift_V": -1.121, "largest_force_left_eV_per_angstrom": 0.096, "dopants": {"Be": {"effective_coordination_number": 2.94, "oxygen_bond_angstrom": 1.554, "share_of_its_oxygens_on_Si": 0.27, "share_of_its_oxygens_on_Hf": 0.45}, "Ge": {"effective_coordination_number": 4.2, "oxygen_bond_angstrom": 1.777, "share_of_its_oxygens_on_Si": 0.29, "share_of_its_oxygens_on_Hf": 0.53}}, "Si_O_Si_bridges": 42, "oxygens_on_one_Si": 11, "O_O_bonds": 0}, "structure_from_the_learned_potentials": {"cell_angstrom": [10.5, 10.5, 28.0], "elements": "O Si O Si O O O Si Si Si Si O O O O O O O Si O O O O O O O O Si Si O O O Si Si Si Si O O O O O Si O Si Si O O Si O O O Si Si Si O O Si O O O O O O O O O O Si Si O O Si O O O O Hf O Hf O Hf O O O O O O O Hf O O O O Hf O Hf Hf Hf Hf Hf O O O O O O O O Hf Hf O O O O O O O O Hf Hf O O Hf O Hf O O Hf O Hf O Hf O O Hf O Hf O Hf Hf O Hf O O O O O Ge Ge O O O O Be Ge O O Be O Be O Be O Ge", "tags": "11100011011101111000110011011101001011001111000111100000000100000100000112211211111112122112122122112222121111211122211212222222211211212212112211111111111111111111", "positions_angstrom": [[7.015, 5.846, 12.789], [3.868, 1.408, 12.316], [6.815, 2.389, 9.913], [8.991, 2.382, 6.184], [5.299, 9.043, 7.083], [9.316, 6.219, 5.098], [2.825, 2.066, 13.369], [10.139, 1.475, 10.319], [4.609, 7.704, 7.666], [0.367, 4.469, 10.06], [6.746, 2.243, 11.562], [0.931, 0.336, 10.108], [9.418, 9.768, 7.445], [10.378, 2.945, 9.812], [6.948, 5.706, 9.604], [5.434, 9.746, 15.3], [4.379, 5.089, 9.303], [3.86, 3.095, 7.971], [1.38, 1.75, 6.543], [6.755, 5.609, 5.09], [1.651, 6.733, 13.362], [4.92, 7.626, 9.235], [10.026, 8.776, 5.097], [5.055, 3.831, 5.831], [5.188, 2.318, 12.042], [8.922, 0.839, 9.485], [8.08, 2.36, 7.538], [4.764, 9.242, 13.919], [8.77, 0.272, 12.408], [9.461, 9.468, 11.649], [10.437, 7.407, 7.296], [7.31, 0.723, 11.86], [5.292, 5.45, 5.764], [2.692, 6.386, 6.115], [2.623, 0.884, 9.311], [8.342, 5.941, 8.724], [3.375, 8.354, 13.934], [9.7, 5.432, 9.45], [0.071, 2.704, 6.456], [8.96, 0.892, 5.479], [1.854, 4.384, 9.443], [1.698, 2.638, 14.47], [0.582, 4.859, 11.565], [0.406, 9.324, 10.9], [9.948, 10.167, 5.947], [8.339, 5.241, 7.283], [8.464, 3.611, 5.265], [7.586, 1.494, 8.814], [9.839, 1.423, 11.891], [1.63, 8.919, 11.777], [4.393, 10.46, 12.859], [4.161, 2.634, 6.449], [5.199, 0.071, 7.598], [8.218, 5.172, 5.664], [0.951, 0.298, 5.945], [2.693, 2.35, 5.777], [10.4, 7.28, 5.665], [2.547, 5.174, 7.208], [3.906, 0.121, 8.576], [0.059, 8.476, 9.58], [8.208, 7.57, 8.564], [5.4, 6.366, 7.131], [3.919, 6.022, 5.081], [6.625, 0.3, 8.306], [1.715, 1.569, 8.106], [3.151, 1.358, 10.756], [4.995, 1.237, 6.472], [9.597, 8.398, 8.295], [3.162, 4.442, 8.536], [3.12, 7.67, 7.009], [1.366, 6.71, 5.263], [5.398, 6.188, 9.883], [8.099, 2.665, 18.778], [1.836, 9.742, 22.915], [1.837, 6.244, 22.919], [0.522, 4.407, 17.408], [4.271, 4.47, 18.786], [1.834, 2.741, 22.916], [6.287, 9.707, 17.138], [8.093, 6.279, 19.022], [4.156, 1.206, 18.729], [0.117, 6.222, 19.308], [2.251, 8.356, 17.998], [5.42, 6.223, 19.261], [7.961, 2.542, 15.462], [4.241, 4.494, 20.906], [7.146, 6.43, 15.446], [9.491, 4.5, 20.905], [2.987, 7.992, 22.491], [5.004, 9.755, 18.974], [8.095, 4.624, 17.217], [9.494, 7.992, 20.906], [8.649, 10.463, 13.959], [2.983, 0.992, 22.488], [6.762, 0.994, 21.102], [1.345, 6.333, 17.475], [0.401, 9.742, 21.386], [5.652, 6.244, 21.39], [4.056, 7.792, 18.768], [8.044, 7.225, 14.028], [9.488, 0.998, 20.903], [1.516, 4.494, 21.101], [9.527, 9.746, 22.854], [9.525, 2.746, 22.855], [10.416, 1.578, 17.21], [9.529, 6.244, 22.861], [2.874, 2.989, 18.499], [4.859, 6.369, 11.376], [9.054, 8.039, 18.815], [9.387, 4.531, 18.774], [6.766, 4.495, 21.1], [5.201, 7.797, 17.21], [0.213, 2.756, 19.288], [8.062, 9.779, 19.29], [4.237, 0.993, 20.906], [7.088, 6.243, 22.919], [4.278, 9.745, 22.863], [9.694, 7.96, 14.592], [6.955, 2.878, 17.103], [8.233, 0.994, 22.487], [2.946, 6.005, 18.696], [4.278, 6.241, 22.859], [8.237, 7.993, 22.49], [1.521, 7.993, 21.1], [2.984, 4.491, 22.49], [7.085, 2.746, 22.917], [6.768, 7.992, 21.102], [5.648, 2.745, 21.389], [7.087, 9.742, 22.916], [9.119, 0.922, 18.803], [0.141, 9.784, 19.051], [5.649, 9.742, 21.39], [5.522, 1.238, 17.279], [0.429, 9.793, 16.134], [0.398, 2.744, 21.386], [2.297, 6.476, 15.866], [8.235, 4.494, 22.489], [1.512, 0.993, 21.099], [9.333, 1.12, 15.456], [0.4, 6.245, 21.39], [5.34, 2.781, 19.336], [6.779, 6.257, 17.401], [4.243, 7.999, 20.908], [4.275, 2.743, 22.858], [2.204, 2.626, 16.019], [5.938, 8.136, 13.35], [4.244, 5.805, 14.118], [1.291, 9.796, 17.657], [0.557, 5.395, 13.211], [7.658, 8.195, 17.314], [8.046, 0.434, 17.01], [0.343, 1.79, 14.387], [9.286, 5.526, 13.416], [8.028, 4.667, 12.787], [1.283, 2.736, 17.597], [7.674, 3.345, 12.225], [5.533, 4.45, 17.218], [2.141, 8.138, 12.961], [2.403, 0.583, 17.957], [2.979, 6.654, 14.518], [1.353, 4.184, 14.124], [10.292, 8.405, 15.863], [10.255, 7.582, 17.177], [5.36, 6.4, 13.018]]}, "structure_after_r2SCAN": {"cell_angstrom": [10.5, 10.5, 28.0], "elements": "O Si O Si O O O Si Si Si Si O O O O O O O Si O O O O O O O O Si Si O O O Si Si Si Si O O O O O Si O Si Si O O Si O O O Si Si Si O O Si O O O O O O O O O O Si Si O O Si O O O O Hf O Hf O Hf O O O O O O O Hf O O O O Hf O Hf Hf Hf Hf Hf O O O O O O O O Hf Hf O O O O O O O O Hf Hf O O Hf O Hf O O Hf O Hf O Hf O O Hf O Hf O Hf Hf O Hf O O O O O Ge Ge O O O O Be Ge O O Be O Be O Be O Ge", "tags": "11100011011101111000110011011101001011001111000111100000000100000100000112211211111112122112122122112222121111211122211212222222211211212212112211111111111111111111", "positions_angstrom": [[7.214, 5.934, 12.784], [3.979, 1.462, 12.263], [6.905, 2.412, 9.919], [8.991, 2.382, 6.184], [5.299, 9.043, 7.083], [9.316, 6.219, 5.098], [2.97, 2.096, 13.346], [10.162, 1.487, 10.272], [4.609, 7.704, 7.666], [0.357, 4.445, 10.039], [6.85, 2.311, 11.571], [0.971, 0.356, 10.082], [9.418, 9.768, 7.445], [10.356, 2.941, 9.704], [6.946, 5.69, 9.574], [5.558, 9.843, 15.193], [4.362, 5.099, 9.322], [3.86, 3.095, 7.971], [1.38, 1.75, 6.543], [6.755, 5.609, 5.09], [1.874, 6.706, 13.158], [4.91, 7.615, 9.236], [10.026, 8.776, 5.097], [5.055, 3.831, 5.831], [5.281, 2.393, 11.997], [8.946, 0.806, 9.471], [8.08, 2.36, 7.538], [4.913, 9.304, 13.812], [8.876, 0.346, 12.435], [9.55, 9.523, 11.678], [10.437, 7.407, 7.296], [7.411, 0.795, 11.901], [5.292, 5.45, 5.764], [2.692, 6.386, 6.115], [2.64, 0.904, 9.314], [8.342, 5.941, 8.724], [3.536, 8.396, 13.797], [9.706, 5.451, 9.459], [0.071, 2.704, 6.456], [8.96, 0.892, 5.479], [1.849, 4.384, 9.432], [1.877, 2.7, 14.448], [0.553, 4.704, 11.576], [0.462, 9.347, 10.881], [9.948, 10.167, 5.947], [8.339, 5.241, 7.283], [8.464, 3.611, 5.265], [7.61, 1.48, 8.814], [9.924, 1.481, 11.854], [1.731, 8.94, 11.684], [4.529, 10.509, 12.748], [4.161, 2.634, 6.449], [5.199, 0.071, 7.598], [8.218, 5.172, 5.664], [0.951, 0.298, 5.945], [2.693, 2.35, 5.777], [10.4, 7.28, 5.665], [2.547, 5.174, 7.208], [3.906, 0.121, 8.576], [0.056, 8.495, 9.579], [8.208, 7.57, 8.564], [5.4, 6.366, 7.131], [3.919, 6.022, 5.081], [6.625, 0.3, 8.306], [1.715, 1.569, 8.106], [3.203, 1.403, 10.735], [4.995, 1.237, 6.472], [9.597, 8.398, 8.295], [3.162, 4.442, 8.536], [3.12, 7.67, 7.009], [1.366, 6.71, 5.263], [5.41, 6.182, 9.889], [8.387, 2.821, 18.756], [2.147, 9.893, 22.874], [2.148, 6.395, 22.879], [0.798, 4.54, 17.366], [4.546, 4.623, 18.753], [2.145, 2.892, 22.875], [6.456, 9.834, 17.02], [8.384, 6.417, 18.997], [4.427, 1.36, 18.685], [0.416, 6.367, 19.262], [2.519, 8.507, 17.937], [5.705, 6.384, 19.214], [8.176, 2.668, 15.474], [4.552, 4.645, 20.865], [7.42, 6.672, 15.432], [9.801, 4.651, 20.864], [3.298, 8.144, 22.45], [5.248, 9.9, 18.879], [8.352, 4.775, 17.185], [9.805, 8.143, 20.866], [8.793, 10.557, 13.986], [3.294, 1.143, 22.448], [7.073, 1.146, 21.062], [1.585, 6.487, 17.412], [0.712, 9.893, 21.345], [5.962, 6.395, 21.35], [4.32, 7.938, 18.722], [8.319, 7.334, 13.962], [9.798, 1.15, 20.862], [1.827, 4.645, 21.06], [9.838, 9.897, 22.813], [9.836, 2.898, 22.815], [10.637, 1.709, 17.181], [9.84, 6.395, 22.821], [3.166, 3.147, 18.432], [4.978, 6.355, 11.406], [9.324, 8.198, 18.799], [9.667, 4.676, 18.732], [7.077, 4.646, 21.059], [5.419, 7.928, 17.136], [0.524, 2.895, 19.246], [8.381, 9.92, 19.366], [4.548, 1.144, 20.865], [7.399, 6.394, 22.878], [4.589, 9.896, 22.823], [9.968, 8.084, 14.512], [7.189, 3.035, 17.12], [8.544, 1.145, 22.447], [3.239, 6.15, 18.558], [4.589, 6.392, 22.818], [8.548, 8.144, 22.449], [1.832, 8.144, 21.059], [3.294, 4.642, 22.449], [7.396, 2.897, 22.876], [7.079, 8.143, 21.061], [5.958, 2.896, 21.349], [7.398, 9.894, 22.876], [9.371, 1.047, 18.794], [0.42, 9.926, 18.998], [5.96, 9.894, 21.35], [5.751, 1.369, 17.201], [0.708, 9.926, 16.072], [0.709, 2.895, 21.346], [2.386, 6.648, 15.723], [8.546, 4.645, 22.448], [1.823, 1.144, 21.058], [9.528, 1.234, 15.47], [0.711, 6.396, 21.349], [5.644, 2.923, 19.268], [7.057, 6.414, 17.394], [4.554, 8.15, 20.868], [4.586, 2.894, 22.817], [2.408, 2.684, 15.98], [6.107, 8.231, 13.253], [4.468, 5.894, 14.154], [1.557, 9.947, 17.602], [0.731, 5.401, 13.164], [7.854, 8.377, 17.374], [8.269, 0.523, 17.022], [0.493, 1.906, 14.336], [9.475, 5.578, 13.439], [8.187, 4.729, 12.812], [1.54, 2.847, 17.58], [7.779, 3.419, 12.225], [5.795, 4.614, 17.183], [2.307, 8.146, 12.834], [2.629, 0.765, 17.953], [3.151, 6.712, 14.418], [1.598, 4.257, 14.09], [10.584, 8.526, 15.793], [10.486, 7.74, 17.128], [5.563, 6.485, 13.025]]}, "run_times": ["melt and quench of 2 cells with the learned potential PET-MAD, 64 runs (164 atoms): 3,076 to 6,267 s each on 4 vCPUs (AMD EPYC).", "r²SCAN relaxation, 128 runs (164 atoms): 103 to 547 s each on 16 vCPUs (AMD EPYC, Intel Xeon).", "HSE06 single point, 4 runs (164 atoms): 415 to 1,285 s each on 16 vCPUs (AMD EPYC, Intel Xeon)."]}